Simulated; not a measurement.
{"material": "amorphous HfAl₂O₅", "defect": "O vacancy", "method": "These results are calculated by density functional theory, in the hybrid HSE06 unless a key names another functional. The film is modelled by 6 periodic cells, with no surface, which were chosen from 8 for a low energy and a wide gap. First the learned potential PET-MAD-S 1.6 quenched them from the melt at about 70 K/ps, with springs to keep hot anions from pairing. r²SCAN then aged each by keeping whichever of over 100 local disturbances lowered it, and r²SCAN+rVV10 relaxed it to zero stress. Plain r²SCAN then relaxed its atoms once more. Each site is a random O atom of a cell. The film only relaxes about the defect, and isn't melted or annealed with it. The search can move the defect by a bond or more, and to another place at each charge. Our plane-wave PAW DFT code relaxed each charge at fixed volume and spin, first in r²SCAN (500 eV) from distorted starts and from the neighbouring charges' structures, and then in HSE06 (450 eV) from the best of those, at the k-point (¼, ¼, ¼), with Γ too for the band edges. Spin–orbit coupling and zero-point motion are left out. Charged cells have Kumagai and Oba's correction, and vertical levels that of Gake et al., both in our own code, with the film's dielectric constants from perturbation theory in r²SCAN, at Γ in one to three of its cells.", "known_error": "In our tests, mostly on vacancies, H and main-group guests in oxides and nitrides, a site's thermodynamic level in HSE06 moved by 0.05 eV in VASP at the same structures (root mean square), by 0.2 in a cell four times as large, and by 0.2 with 60% more starts, which moved a mean of six sites by 0.1. Most hardly moved, and a few by 1 eV or more. Those starts moved HSE06's vertical levels by 0.4 eV, and formation energies in both HSE06 and r²SCAN by 0.2, apart from two sites in Si₃N₄. Where we compared them, HSE06's gaps of such cells lay from about 1.5 eV under measured ones (SiO₂ and AlN) to about 1 over (Nb₂O₅), so whether a level near an edge is in a real film's gap isn't settled.", "check_against_measurements": "In HSE06, eleven vertical levels in amorphous oxides were 0.9 eV from measured absorption, photoemission and detrapping energies (root mean square), which misses our bar of 0.6, though an absorption also has the attraction that these leave out. The error in a change was 1.2 eV, against 2.1 for predicting none. HSE06's thermodynamic levels in two silicate glasses failed against redox potentials in melts: under 80% of pairs were in order, and changes were worse than predicting none. A melt compensates each charge and these cells don't, and the errors follow the defect's charge, by about 1 eV for each unit.", "definitions": "A level is the Fermi level at which two relaxed charges are equal in energy, whatever barrier lies between them. A vertical level keeps the atoms of its first charge, and has no attraction between electron and hole. Each method's edges are its own highest filled and lowest empty levels of the same cell with nothing added. They can be tail states, and they and the film's own traps can lie on the miscoordinated atoms that a fast quench leaves. U is the level at which a charge gains an electron less that at which it loses one. It is given only at sites where every carrier is on or beside the defect, so its mean needn't be the difference of the mean levels. A carrier counts as spread if under about half of it lies in a sphere of 15 atoms' volume. So small a cell can't hold a shallow, hydrogen-like state. A state with no unpaired electron is spin-restricted. Each method has its own state of each charge, which is the lowest that it found, except that one with a spread carrier has to be 0.7 eV lower to count, and one with a carrier trapped elsewhere 0.5 eV. Charges that weren't tried can be lower, as the film itself can trap further carriers. A bond is any contact within 0.45 Å of the covalent radii's sum that no third atom bridges at over 80°. Formation energies have the Fermi level at the method's own valence edge, and exchange atoms with O₂ molecules. They leave out what the glass itself gained, where undoing the defect shows a gain. That as first relaxed is of the vacancy where it was made, with no search. An atom's spin or share is that in its Voronoi cell.", "charges_tried": ["+2", "+1", "0", "−1", "−2"], "site": "2 of 12", "place_angstrom": [0.9, 7.92, 9.18], "bonds_of_the_O_that_was_there_in_r2scan": "Hf at 1.99, Hf at 2.05, Hf at 2.08 Å", "the_host_cells_atoms_by_number_of_bonds_in_r2scan": {"Al": {"4": 13, "5": 8, "6": 7}, "Hf": {"6": 6, "7": 7, "8": 1}, "O": {"2": 2, "3": 49, "4": 19}}, "structure_before_relaxing_made_from_the_r2scan_host": {"lattice_angstrom": [[10.732, -0.236, -0.228], [-0.23, 10.615, 0.02], [-0.227, 0.023, 10.949]], "positions_angstrom": {"Al1": [4.7, 9.43, 9.65], "Al2": [2.92, 1.14, 8.83], "Al3": [5.49, 3.4, 0.52], "Al4": [5.31, 6.59, 3.25], "Al5": [2.24, 4.52, 8.93], "Al6": [5.73, 9.26, 7.14], "Al7": [6.22, 8.2, 0.74], "Al8": [2.58, 7.55, 4.81], "Al9": [5.25, 9.54, 4.17], "Al10": [9.05, 7.23, 0.06], "Al11": [7.95, 2.32, 3.15], "Al12": [4.5, 2.11, 3.25], "Al13": [7.86, 7.38, 3.32], "Al14": [5.04, 6.18, 6.59], "Al15": [5.91, 1.43, 9.15], "Al16": [9.43, 2.27, 7.7], "Al17": [-0.6, 1.37, 5.15], "Al18": [4.65, 0.27, 1.13], "Al19": [2.67, 4.89, 3.55], "Al20": [5.08, 3.78, 8.22], "Al21": [10.55, 3.86, 3.59], "Al22": [0.62, 2.43, 10.45], "Al23": [8.09, 4.91, 1.52], "Al24": [1.06, 1.83, 2.57], "Al25": [8.66, 4.99, 9.36], "Al26": [5.43, 4.01, 4.84], "Al27": [6.66, 6.83, 8.88], "Al28": [0.74, 5.28, 6.14], "Hf29": [8.53, -0.19, 9.1], "Hf30": [0.55, 10.45, 7.16], "Hf31": [2.9, 3.01, 6.3], "Hf32": [6.69, 1.67, 5.87], "Hf33": [3.79, 6.57, 0.07], "Hf34": [2.6, 7.97, 8.03], "Hf35": [10.46, 7.96, 4.89], "Hf36": [9.47, 9.7, 1.72], "Hf37": [1.23, 9.52, 10.48], "Hf38": [2.37, 10.08, 3.18], "Hf39": [0.43, 5.35, 0.76], "Hf40": [8.85, 2.06, 0.38], "Hf41": [9.8, 7.6, 8.19], "Hf42": [8.47, 5.2, 6.17], "O43": [7.37, 1.32, 10.04], "O44": [5.61, 3.12, 9.79], "O45": [8.56, 1.0, 2.12], "O46": [9.34, 3.96, -0.15], "O47": [6.26, 10.12, 8.63], "O48": [1.96, 6.53, 0.77], "O49": [9.52, 6.05, 1.44], "O50": [4.96, 7.33, 1.59], "O51": [9.13, 8.64, 3.42], "O52": [10.24, 9.81, 8.72], "O53": [1.07, 6.51, 4.94], "O54": [5.51, 7.72, 10.0], "O55": [2.69, 1.59, 3.19], "O56": [4.2, 3.96, 3.42], "O57": [10.38, 6.22, 6.79], "O58": [1.9, 4.11, 4.96], "O59": [4.45, 4.78, 0.48], "O60": [4.18, 9.16, 7.9], "O61": [0.35, -0.11, 5.1], "O62": [10.02, 4.21, 5.24], "O63": [8.95, 3.92, 7.9], "O64": [4.89, 0.15, 2.99], "O65": [1.16, 4.1, 10.24], "O66": [5.64, 5.45, 8.22], "O67": [8.44, 1.53, 4.71], "O68": [5.61, 9.82, 0.44], "O69": [3.46, 6.46, 3.61], "O70": [-0.24, 8.7, 0.62], "O71": [7.01, 5.95, 2.56], "O72": [1.09, 4.65, 2.64], "O73": [3.33, 3.12, 8.55], "O74": [2.4, 1.25, 7.08], "O75": [1.44, 8.68, 6.45], "O76": [8.18, 8.29, 9.41], "O77": [8.15, 6.2, 7.97], "O78": [7.16, 3.35, 1.19], "O79": [6.3, 2.51, 3.73], "O80": [7.91, 8.2, 1.21], "O81": [7.03, 3.76, 5.82], "O82": [9.57, 8.8, 6.56], "O83": [0.73, 0.12, 2.37], "O84": [0.29, 2.5, 1.15], "O85": [4.73, 2.02, 1.36], "O86": [9.45, 0.06, -0.01], "O87": [5.92, 10.25, 5.67], "O88": [3.42, 6.95, 6.39], "O89": [2.99, 6.09, 9.05], "O90": [5.65, 2.14, 7.56], "O91": [9.93, 6.18, 9.88], "O92": [-0.16, 1.77, 6.82], "O93": [1.49, 4.33, 7.38], "O94": [4.53, 2.18, 5.2], "O95": [6.24, 8.18, 3.67], "O96": [9.89, 1.83, 9.33], "O97": [4.4, 0.63, 9.7], "O98": [8.98, 3.76, 2.75], "O99": [2.82, 10.04, 1.22], "O100": [1.99, 10.06, 8.61], "O101": [8.11, 1.12, 7.39], "O102": [6.15, 7.59, 7.14], "O103": [7.46, 5.95, 10.43], "O104": [1.76, 1.18, 10.21], "O105": [3.13, 8.56, 10.18], "O106": [1.31, 8.53, 3.74], "O107": [0.13, 2.37, 3.92], "O108": [3.63, 9.02, 4.52], "O109": [5.69, 5.81, 4.9], "O110": [8.69, 6.62, 4.74], "O111": [4.43, 4.34, 6.48]}}, "gap_in_hse06_ev": 5.89, "gap_in_r2scan_ev": 4.81, "levels": [{"charges": "+2/+1", "above_valence_edge_in_hse06_ev": 4.92, "below_conduction_edge_in_hse06_ev": 0.96, "above_valence_edge_in_r2scan_ev": 4.1}, {"charges": "+1/0", "above_valence_edge_in_hse06_ev": 4.05, "below_conduction_edge_in_hse06_ev": 1.84, "above_valence_edge_in_r2scan_ev": 3.25}, {"charges": "0/−1", "above_valence_edge_in_hse06_ev": 5.27, "below_conduction_edge_in_hse06_ev": 0.62, "above_valence_edge_in_r2scan_ev": 4.37}, {"charges": "−1/−2", "above_valence_edge_in_hse06_ev": 5.81, "below_conduction_edge_in_hse06_ev": 0.07, "above_valence_edge_in_r2scan_ev": 4.95}, {"charges": "+2/0", "above_valence_edge_in_hse06_ev": 4.49, "below_conduction_edge_in_hse06_ev": 1.4, "above_valence_edge_in_r2scan_ev": 3.68}], "vertical_levels": [{"from_charge": "+1", "to_charge": "+2", "above_valence_edge_in_hse06_ev": 2.06, "below_conduction_edge_in_hse06_ev": 3.83}, {"from_charge": "+1", "to_charge": "0", "above_valence_edge_in_hse06_ev": 5.08, "below_conduction_edge_in_hse06_ev": 0.81}, {"from_charge": "0", "to_charge": "+1", "above_valence_edge_in_hse06_ev": 2.97, "below_conduction_edge_in_hse06_ev": 2.91}, {"from_charge": "0", "to_charge": "−1", "above_valence_edge_in_hse06_ev": 6.36, "below_conduction_edge_in_hse06_ev": -0.47, "notes_on_hse06": ["Here it lies within the conduction band."]}, {"from_charge": "−1", "to_charge": "0", "above_valence_edge_in_hse06_ev": 4.32, "below_conduction_edge_in_hse06_ev": 1.57}, {"from_charge": "−1", "to_charge": "−2", "above_valence_edge_in_hse06_ev": 6.58, "below_conduction_edge_in_hse06_ev": -0.69, "notes_on_hse06": ["Here it lies within the conduction band."]}, {"from_charge": "−2", "to_charge": "−1", "above_valence_edge_in_hse06_ev": 4.96, "below_conduction_edge_in_hse06_ev": 0.93}], "u_by_charge_in_hse06_ev": {"+1": -0.87, "0": 1.22, "−1": 0.55}, "neutral_formation_energy_as_first_relaxed_in_hse06_ev": 5.78, "neutral_formation_energy_as_first_relaxed_in_r2scan_ev": 6.04, "states_in_hse06": [{"charge": "+2", "unpaired_electrons": 0, "lowest_of_the_charges_tried_at_fermi_levels": "below 4.49 eV", "formation_energy_in_hse06_ev": -3.19, "formation_energy_in_r2scan_ev": -1.32, "correction_included_in_hse06_ev": 0.3, "O_atoms_that_moved_over_1.2_angstrom_and_may_have_moved_the_defect": 1, "unpaired_electrons_tried_in_either_method": [0], "starts": {"HSE06": 1, "r²SCAN": 9}, "largest_force_ev_per_angstrom": 0.049, "relaxed_positions_of_atoms_that_moved_over_0.15_angstrom": {"Al2": [2.98, 1.38, 8.95], "Al6": [5.45, 9.27, 7.16], "Al13": [7.8, 7.38, 3.53], "Al21": [10.66, 3.9, 3.78], "Al23": [8.14, 4.91, 1.84], "Al25": [8.78, 5.04, 9.26], "Al28": [0.86, 5.37, 6.32], "Hf29": [8.36, -0.2, 9.07], "Hf34": [2.43, 7.72, 7.96], "Hf35": [10.52, 7.98, 4.64], "Hf37": [1.29, 9.53, 10.81], "Hf41": [9.87, 7.74, 8.2], "Hf42": [8.33, 5.09, 6.11], "O46": [9.47, 3.97, -0.3], "O47": [6.07, 10.14, 8.61], "O52": [9.81, 10.0, 8.22], "O57": [11.35, 6.37, 7.4], "O60": [3.9, 9.16, 7.96], "O62": [10.09, 4.36, 5.43], "O66": [5.81, 5.4, 8.08], "O74": [2.41, 1.06, 7.31], "O75": [1.64, 8.77, 6.24], "O77": [8.35, 6.3, 7.76], "O78": [7.29, 3.43, 1.22], "O80": [7.93, 8.26, 1.01], "O82": [9.8, 8.46, 6.4], "O90": [5.5, 2.08, 7.56], "O91": [10.05, 6.28, 9.83], "O93": [1.49, 4.14, 7.4], "O98": [8.99, 3.82, 3.02], "O100": [1.0, 8.97, 8.83], "O103": [7.54, 6.0, 10.19], "O104": [1.65, 0.97, 10.07], "O105": [2.99, 8.53, 10.22], "O106": [1.38, 8.51, 3.58]}}, {"charge": "+1", "unpaired_electrons": 1, "carriers": "on or beside the defect", "formation_energy_in_hse06_ev": 1.73, "formation_energy_in_r2scan_ev": 2.78, "correction_included_in_hse06_ev": 0.05, "atoms_with_most_spin": [{"atom": "Hf41", "spin": 0.25, "from_where_the_vacancy_was_made_angstrom": 2.0, "bonds": "O at 2.02, O at 2.03, O at 2.12, O at 2.14, O at 2.17, O at 2.21 Å"}, {"atom": "Hf34", "spin": 0.22, "from_where_the_vacancy_was_made_angstrom": 2.0, "bonds": "O at 1.97, O at 2.04, O at 2.09, O at 2.13, O at 2.21, O at 2.25 Å"}, {"atom": "Hf37", "spin": 0.19, "from_where_the_vacancy_was_made_angstrom": 2.2, "bonds": "O at 2.08, O at 2.13, O at 2.14, O at 2.17, O at 2.21, O at 2.31 Å"}], "other_minima": [{"uncorrected_energy_over_this_in_hse06_ev": -0.12, "unpaired_electrons": 1, "carriers": "some trapped elsewhere in the film"}], "unpaired_electrons_tried_in_either_method": [1], "starts": {"HSE06": 2, "r²SCAN": 20}, "largest_force_ev_per_angstrom": 0.01, "relaxed_positions_of_atoms_that_moved_over_0.15_angstrom": {"Al13": [7.83, 7.41, 3.48]}}, {"charge": "0", "unpaired_electrons": 0, "carriers": "on or beside the defect", "lowest_of_the_charges_tried_at_fermi_levels": "above 4.49 eV and below 5.27 eV", "formation_energy_in_hse06_ev": 5.78, "formation_energy_in_r2scan_ev": 6.03, "shortest_new_or_shortened_unbridged_contacts_between_the_films_cations": ["Hf34–Hf41 at 3.40 Å"], "other_minima": [{"uncorrected_energy_over_this_in_hse06_ev": 0.65, "unpaired_electrons": 2}], "unpaired_electrons_tried_in_either_method": [0, 2], "starts": {"HSE06": 3, "r²SCAN": 19}, "largest_force_ev_per_angstrom": 0.007}, {"charge": "−1", "unpaired_electrons": 1, "carriers": "on or beside the defect", "lowest_of_the_charges_tried_at_fermi_levels": "above 5.27 eV and below 5.81 eV", "formation_energy_in_hse06_ev": 11.05, "formation_energy_in_r2scan_ev": 10.4, "correction_included_in_hse06_ev": 0.25, "atoms_with_most_spin": [{"atom": "Hf41", "spin": 0.28, "from_where_the_vacancy_was_made_angstrom": 1.7, "bonds": "O at 2.05, O at 2.07, O at 2.18, O at 2.19, O at 2.23, O at 2.28 Å"}, {"atom": "Hf30", "spin": 0.21, "from_where_the_vacancy_was_made_angstrom": 3.2, "bonds": "O at 2.07, O at 2.08, O at 2.15, O at 2.16, O at 2.16, O at 2.22, O at 2.25 Å"}, {"atom": "Hf34", "spin": 0.11, "from_where_the_vacancy_was_made_angstrom": 1.8, "bonds": "O at 2.09, O at 2.16, O at 2.21, O at 2.23, O at 2.23, O at 2.23, O at 2.31 Å"}], "other_minima": [{"uncorrected_energy_over_this_in_hse06_ev": 0.22, "unpaired_electrons": 1}], "unpaired_electrons_tried_in_either_method": [1], "starts": {"HSE06": 2, "r²SCAN": 27}, "largest_force_ev_per_angstrom": 0.027, "relaxed_positions_of_atoms_that_moved_over_0.15_angstrom": {"Al13": [7.78, 7.41, 3.61], "Al21": [10.68, 3.96, 3.82], "Al23": [8.13, 4.93, 1.87], "Al28": [0.93, 5.42, 6.3], "Hf34": [2.33, 7.91, 8.06], "Hf35": [10.5, 8.08, 4.77], "Hf41": [10.06, 7.69, 8.29], "O46": [9.44, 3.93, -0.28], "O48": [2.01, 6.38, 0.8], "O57": [11.31, 6.39, 7.33], "O60": [4.1, 9.02, 7.91], "O62": [10.11, 4.39, 5.47], "O66": [5.78, 5.42, 8.13], "O71": [7.04, 6.03, 2.72], "O75": [1.62, 8.77, 6.21], "O77": [8.37, 6.23, 7.85], "O78": [7.28, 3.46, 1.23], "O82": [9.71, 8.71, 6.53], "O93": [1.52, 4.17, 7.39], "O98": [9.0, 3.86, 3.05], "O103": [7.53, 6.0, 10.25], "O106": [1.28, 8.54, 3.58], "O110": [8.73, 6.66, 4.9]}}, {"charge": "−2", "unpaired_electrons": 0, "carriers": "on or beside the defect", "lowest_of_the_charges_tried_at_fermi_levels": "above 5.81 eV", "formation_energy_in_hse06_ev": 16.86, "formation_energy_in_r2scan_ev": 15.36, "correction_included_in_hse06_ev": 0.77, "unpaired_electrons_tried_in_either_method": [0], "starts": {"HSE06": 1, "r²SCAN": 26}, "largest_force_ev_per_angstrom": 0.02, "relaxed_positions_of_atoms_that_moved_over_0.15_angstrom": {"Al13": [7.78, 7.4, 3.59], "Al21": [10.68, 3.96, 3.82], "Al23": [8.13, 4.93, 1.85], "Al28": [0.94, 5.41, 6.29], "Hf30": [0.59, 10.25, 7.14], "Hf34": [2.26, 7.95, 8.04], "Hf35": [10.5, 8.08, 4.76], "Hf41": [10.1, 7.71, 8.28], "O46": [9.42, 3.93, -0.28], "O48": [2.0, 6.37, 0.81], "O57": [11.31, 6.36, 7.32], "O62": [10.12, 4.38, 5.46], "O71": [7.03, 6.02, 2.71], "O75": [1.64, 8.76, 6.13], "O77": [8.35, 6.23, 7.85], "O78": [7.27, 3.46, 1.22], "O82": [9.69, 8.7, 6.49], "O93": [1.52, 4.16, 7.38], "O98": [9.0, 3.86, 3.04], "O103": [7.53, 6.0, 10.25], "O106": [1.28, 8.52, 3.53]}}]}